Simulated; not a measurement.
{"formula": "BaSnS2", "space_group": "Pmn2_1", "property": "Mössbauer parameters", "of": {"nucleus": "119Sn"}, "method": {"name": "r²SCAN+rVV10", "program": "dft", "known_error": "In our tests its isomer shifts missed 27 measured ones by 0.12 mm/s on average, and its splittings were typically a quarter off, and too large for tin(II)."}, "notes": ["The parameters are for atoms at rest. Velocities are for the γ ray of 23.87 keV. The splitting has the sign of eQVzz, for the excited level's tabulated quadrupole moment Q of −132 mb (Stone, IAEA, INDC(NDS)-0833, 2021).", "The isomer shift is against CaSnO₃ or SnO₂, from the density at the nucleus by a straight line that is fitted to the measured shifts of 27 sites. How well it ranks similar crystals hasn't been tested.", "Spin–orbit coupling is left out, which can move the gradients at and beside Sn. In our tests it moved some heavy elements' by next to nothing, and Bi's in Bi₂Se₃ by over half."], "caution": "The crystal's structure or ground state is in some doubt; see the notes after the results.", "structure": {"cell": {"a": 4.239, "b": 11.808, "c": 4.549}, "sites": [["Ba", "2a", 0, 0.1425, 0], ["Sn", "2a", 0, 0.6285, 0.1316], ["S", "2a", 0, 0.3954, 0.2823], ["S", "2a", 0, 0.8749, 0.9914]], "relaxed_in": "r²SCAN+rVV10", "starting_structure": "a calculated one from the Open Quantum Materials Database"}, "values": {"sites": {"Sn": {"isomer_shift_mm_per_s": 3.37, "quadrupole_splitting_mm_per_s": 0.64, "Vzz_1e21_V_per_m2": -7.09, "asymmetry": 0.76, "Vzz_axis": "at 55° to its shortest bond (to S)"}}}, "ground_state": {"method": "r²SCAN+rVV10", "program": "dft", "energy_above_hull_meV_per_atom": 106, "magnetic_order": "none"}, "notes_on_the_results": {"notes": ["By Löwdin's projections, Sn's valence shell holds 1.76 s and 1.74 p electrons, of which the p orbital along the axis of Vzz holds 0.64 electrons, and the two across it 0.55 each on average. These counts move charge from anions to cations, so they compare only between sites with like neighbours, and to about 0.03 electron. In our tests an imbalance of under 0.2 electron followed the gradient poorly. In a few test crystals an s electron was worth about +3.6 mm/s of shift, and a p electron −0.4.", "The remaining notes are on the crystal's structure and ground state.", "The crystal lies 106 meV per atom above another structure of this formula, a measured one (COD 2106986) in space group P2_1/c.", "At its size, the gap in r²SCAN+rVV10 is typically 20 to 40% too narrow, by our tests, and can be under half the real one."]}, "run_times": {"this_property": ["r²SCAN+rVV10 single point with electric field gradients (8 atoms, 168 k-points): 19 s on 4 vCPUs (Intel Xeon).", "r²SCAN+rVV10 single point (8 atoms, 168 k-points): 37 s on 4 vCPUs (Intel Xeon).", "Together these used 3.7 vCPU-minutes."]}}